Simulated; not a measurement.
{"material": "amorphous SiO₂/largely crystalline HfO₂ with an oxide layer of 75% Th and 25% B", "family": "dipole layers between amorphous silica and largely crystalline hafnia", "design": {"dopant": "B", "codopant": "Th", "share": 75}, "added_cations_1e14_per_cm2": {"B": 1.81, "Th": 5.44}, "method": "Learned potentials made this structure. NEP89 quenched the two films, and PET-MAD relaxed them, and then, with every mass set to 25 u, melted the middle of the stack at 5000 K, held it at 3200 K for 4.5 ps, cooled it to 1400 K in 9 ps and then to 100 K, and relaxed it. r²SCAN at 500 eV (PAW, Γ point, dipole correction) then relaxed it for up to 12 steps, towards 0.12 eV/Å. Atoms tagged 0 stayed where the potentials put them, and those tagged 2 moved as one body. The undoped stacks' and crystalline oxides' values were calculated beforehand in the DFT code, with the same PAW files. A threshold shift is the vacuum step of a blank, which is the same stack with a layer of HfO₂, less this stack's.", "check_against_measurements": "This method missed its check: for six elements, differences between mean shifts were 0.32 V off, where 0.25 was allowed and predicting no change gives 0.44. That supports a large change's direction, and not its size. The other quantities are unchecked. No measured shift was compared for B. No measured shift was compared for Th.", "limits": "There is no silicon channel, gate metal or fixed charge, and the layer was put at the interface by hand. The potentials have no explicit long-range electrostatics. PET-MAD's energies favour large dipoles more than r²SCAN's do, so it probably exaggerates differences between layers. The slab's free faces can set its gap. The melt's height is fixed by an assumed volume for each oxide, which the added thickness mostly repeats.", "note": "This is one small glass. Its step scatters from glass to glass by 0.6 to 1.2 V, depending on the layer, so only the mean of many is a prediction. A state's shares are as the DFT code divides it among the atoms, and another division would give other shares.", "zero_of_the_shifts": "The blank only adds HfO₂ to HfO₂, which should shift nothing, yet its vacuum step lies 0.26 ± 0.05 V from that of the stack with no layer, for an unknown cause. So the zero of these shifts is unsure by about that much, and those from the blank were mostly more negative than the measured ones.", "threshold_shift_of_all_cells_V": {"mean": -0.376, "standard_error": 0.064, "cells": 128, "mean_from_the_stack_with_no_layer": -0.111}, "r2SCAN": {"vacuum_step_hafnia_less_silica_eV": -0.395, "slab_gap_eV": 4.057, "highest_filled_state_shares": {"O": 0.95, "Si": 0.0, "Hf": 0.05, "B": 0.0, "Th": 0.0}, "lowest_empty_state_shares": {"O": 0.46, "Si": 0.03, "Hf": 0.18, "B": 0.01, "Th": 0.32}, "threshold_shift_V": -0.401, "largest_force_left_eV_per_angstrom": 0.088, "dopants": {"B": {"effective_coordination_number": 2.95, "oxygen_bond_angstrom": 1.37, "share_of_its_oxygens_on_Si": 0.33, "share_of_its_oxygens_on_Hf": 0.5}, "Th": {"effective_coordination_number": 5.7, "oxygen_bond_angstrom": 2.355, "share_of_its_oxygens_on_Si": 0.3, "share_of_its_oxygens_on_Hf": 0.59}}, "Si_O_Si_bridges": 43, "oxygens_on_one_Si": 10, "O_O_bonds": 0}, "structure_from_the_learned_potentials": {"cell_angstrom": [10.5, 10.5, 29.0], "elements": "O Si O O Si O O O Si O O O Si Si O O Si O O Si Si Si O O O O O O O Si Si O O Si O Si Si O Si O O O O O O O Si O O Si O Si O Si O Si O O O Si O O O Si O O Si Si O O O O O O Hf O O Hf O Hf O Hf O O Hf O O O O O O Hf O O Hf Hf O O Hf O Hf O O O O O O Hf Hf Hf O Hf O Hf Hf O Hf O O O O Hf O O O Hf Hf O O Hf O O O Hf O O Hf O O O Hf O O O B O O O O O O O O O Th O Th O O Th Th B Th O O O Th", "tags": "11101001111001111000000001101101110011010000100011111010011010010000101122212222121121212211212111112211211111222112112211221221122212111222122111111111111111111111111", "positions_angstrom": [[4.964, 8.219, 12.59], [1.367, 8.195, 11.471], [6.008, 6.206, 8.81], [5.727, 4.44, 7.107], [7.61, 8.176, 14.276], [9.86, 3.636, 5.708], [4.069, 10.345, 7.446], [7.747, 7.785, 10.157], [4.794, 9.156, 13.884], [6.749, 3.842, 9.54], [9.26, 6.387, 11.867], [3.89, 1.062, 5.104], [5.192, 7.603, 5.892], [6.197, 2.491, 10.314], [0.242, 0.469, 14.277], [3.136, 5.904, 8.964], [1.518, 6.088, 9.116], [2.062, 2.992, 5.456], [9.553, 6.292, 5.866], [6.739, 4.906, 8.265], [4.602, 10.347, 5.901], [10.162, 10.208, 6.333], [0.714, 2.523, 7.644], [4.682, 3.587, 5.019], [3.867, 2.398, 7.362], [1.054, 7.343, 10.103], [8.749, 8.884, 15.131], [0.279, 1.008, 5.536], [9.075, 2.057, 9.483], [8.535, 8.74, 9.153], [3.622, 2.554, 5.743], [0.896, 4.811, 9.894], [5.342, 2.906, 11.657], [7.932, 7.229, 11.641], [6.201, 0.14, 6.068], [4.479, 6.776, 8.735], [5.04, 7.024, 11.547], [2.359, 9.34, 10.798], [4.22, 1.172, 8.388], [3.347, 1.028, 9.749], [7.399, 4.626, 5.131], [4.439, 8.884, 5.194], [8.222, 4.952, 7.578], [5.248, 6.187, 5.097], [5.619, 1.577, 9.084], [1.017, 6.368, 7.573], [5.783, 4.693, 5.515], [9.318, 7.638, 8.201], [10.135, 9.804, 18.261], [0.385, 0.291, 12.662], [10.062, 1.634, 16.145], [2.126, 0.434, 10.578], [2.361, 5.042, 15.389], [8.778, 4.847, 6.032], [1.598, 7.066, 12.629], [7.301, 9.563, 6.571], [8.658, 9.953, 5.792], [1.844, 0.943, 12.154], [6.534, 6.314, 11.777], [10.303, 7.266, 6.957], [7.262, 1.46, 11.037], [10.142, 0.188, 7.888], [4.367, 7.405, 7.262], [8.737, 0.953, 10.687], [7.586, 9.566, 8.174], [0.325, 8.695, 6.303], [10.347, 1.604, 8.655], [0.586, 2.57, 6.028], [9.086, 3.79, 12.434], [6.732, 8.081, 6.169], [9.034, 9.936, 10.162], [4.617, 7.658, 10.112], [8.766, 9.496, 21.966], [5.267, 6.773, 22.165], [1.767, 8.248, 23.551], [6.401, 4.725, 15.945], [3.508, 1.852, 23.975], [0.013, 0.411, 22.445], [5.26, 4.244, 21.969], [0.013, 5.66, 22.452], [2.718, 4.01, 12.642], [5.269, 8.247, 23.556], [3.567, 5.591, 20.294], [6.156, 8.821, 14.848], [7.014, 0.409, 22.452], [8.678, 4.512, 17.796], [7.012, 1.849, 23.98], [0.442, 3.284, 18.788], [0.017, 9.543, 23.918], [1.764, 6.773, 22.163], [3.426, 3.027, 19.521], [6.545, 9.063, 17.312], [1.763, 1.524, 22.159], [0.979, 2.758, 14.567], [8.761, 2.996, 23.556], [1.599, 10.066, 19.413], [2.136, 8.234, 19.026], [6.849, 0.581, 20.417], [5.37, 9.809, 19.896], [3.731, 6.873, 16.509], [1.761, 2.995, 23.552], [7.02, 9.543, 23.928], [3.977, 5.852, 11.852], [4.647, 4.667, 13.854], [3.516, 7.103, 23.975], [5.194, 0.161, 17.926], [2.181, 0.762, 17.953], [4.358, 4.914, 16.143], [9.875, 10.031, 16.322], [5.233, 4.205, 19.735], [0.013, 1.848, 23.976], [3.514, 5.66, 22.45], [8.766, 6.774, 22.164], [1.764, 4.321, 19.811], [3.479, 6.873, 18.548], [8.763, 1.526, 22.163], [8.268, 5.818, 16.272], [7.871, 0.175, 17.051], [3.519, 9.546, 23.927], [0.018, 7.101, 23.979], [6.26, 2.437, 14.505], [8.957, 4.031, 19.756], [5.272, 9.494, 21.97], [5.264, 1.522, 22.166], [7.342, 9.14, 19.094], [8.768, 8.247, 23.553], [7.014, 5.659, 22.453], [8.686, 3.897, 15.261], [7.773, 8.473, 12.691], [3.514, 0.41, 22.449], [7.004, 4.292, 23.93], [1.77, 9.494, 21.965], [5.82, 2.787, 18.394], [5.261, 2.997, 23.555], [3.544, 0.159, 20.212], [10.497, 0.405, 20.39], [3.895, 1.729, 18.022], [8.755, 4.246, 21.972], [7.018, 7.099, 23.981], [1.761, 4.244, 21.969], [8.682, 0.2, 19.465], [0.006, 4.291, 23.926], [3.51, 4.294, 23.927], [7.392, 7.354, 17.034], [0.265, 1.713, 14.947], [0.955, 8.926, 16.095], [5.04, 8.181, 18.724], [9.649, 1.094, 12.019], [8.512, 2.156, 18.984], [10.476, 5.27, 20.348], [1.994, 5.36, 18.113], [7.664, 6.54, 14.38], [7.104, 4.881, 20.166], [0.847, 1.058, 9.836], [1.87, 7.318, 15.125], [4.828, 5.24, 18.095], [7.228, 4.234, 13.504], [10.28, 6.065, 15.948], [4.799, 0.2, 13.443], [0.647, 4.07, 16.572], [7.459, 2.555, 16.813], [3.747, 4.884, 12.777], [4.191, 2.228, 13.61], [3.436, 8.823, 14.615], [3.881, 2.858, 16.299], [0.329, 9.224, 12.26], [0.392, 4.825, 12.036]]}, "structure_after_r2SCAN": {"cell_angstrom": [10.5, 10.5, 29.0], "elements": "O Si O O Si O O O Si O O O Si Si O O Si O O Si Si Si O O O O O O O Si Si O O Si O Si Si O Si O O O O O O O Si O O Si O Si O Si O Si O O O Si O O O Si O O Si Si O O O O O O Hf O O Hf O Hf O Hf O O Hf O O O O O O Hf O O Hf Hf O O Hf O Hf O O O O O O Hf Hf Hf O Hf O Hf Hf O Hf O O O O Hf O O O Hf Hf O O Hf O O O Hf O O Hf O O O Hf O O O B O O O O O O O O O Th O Th O O Th Th B Th O O O Th", "tags": "11101001111001111000000001101101110011010000100011111010011010010000101122212222121121212211212111112211211111222112112211221221122212111222122111111111111111111111111", "positions_angstrom": [[4.865, 8.618, 12.385], [1.263, 8.294, 11.412], [5.98, 6.172, 8.856], [5.727, 4.44, 7.107], [7.33, 8.665, 14.12], [9.86, 3.636, 5.708], [4.069, 10.345, 7.446], [7.851, 7.729, 10.153], [4.514, 9.537, 13.655], [6.807, 3.839, 9.509], [8.955, 6.412, 12.197], [3.89, 1.062, 5.104], [5.192, 7.603, 5.892], [6.186, 2.54, 10.308], [0.211, 0.83, 14.199], [3.106, 5.966, 9.017], [1.478, 6.172, 9.149], [2.062, 2.992, 5.456], [9.553, 6.292, 5.866], [6.739, 4.906, 8.265], [4.602, 10.347, 5.901], [10.162, 10.208, 6.333], [0.714, 2.523, 7.644], [4.682, 3.587, 5.019], [3.867, 2.398, 7.362], [0.981, 7.529, 9.99], [8.424, 9.467, 14.96], [0.279, 1.008, 5.536], [9.038, 2.041, 9.432], [8.55, 8.742, 9.148], [3.622, 2.554, 5.743], [0.821, 4.962, 9.985], [5.38, 3.112, 11.613], [7.805, 7.409, 11.713], [6.201, 0.14, 6.068], [4.479, 6.776, 8.735], [4.91, 7.34, 11.457], [2.325, 9.414, 10.835], [4.22, 1.172, 8.388], [3.348, 1.054, 9.741], [7.399, 4.626, 5.131], [4.439, 8.884, 5.194], [8.222, 4.952, 7.578], [5.248, 6.187, 5.097], [5.606, 1.625, 9.071], [1.017, 6.368, 7.573], [5.783, 4.693, 5.515], [9.318, 7.638, 8.201], [9.895, 10.314, 18.111], [0.357, 0.443, 12.623], [9.862, 2.121, 15.886], [2.127, 0.502, 10.583], [2.031, 5.435, 15.12], [8.778, 4.847, 6.032], [1.37, 7.099, 12.503], [7.301, 9.563, 6.571], [8.658, 9.953, 5.792], [1.806, 1.078, 12.115], [6.348, 6.582, 11.763], [10.303, 7.266, 6.957], [7.191, 1.437, 11.001], [10.142, 0.188, 7.888], [4.367, 7.405, 7.262], [8.67, 0.965, 10.647], [7.586, 9.566, 8.174], [0.325, 8.695, 6.303], [10.347, 1.604, 8.655], [0.586, 2.57, 6.028], [8.878, 3.802, 12.207], [6.732, 8.081, 6.169], [9.032, 9.947, 10.154], [4.622, 7.851, 9.954], [8.451, 10.251, 21.655], [4.952, 7.528, 21.854], [1.452, 9.002, 23.24], [6.136, 5.176, 15.835], [3.193, 2.606, 23.664], [-0.302, 1.166, 22.134], [4.945, 4.998, 21.658], [-0.302, 6.414, 22.141], [2.676, 4.239, 12.448], [4.954, 9.001, 23.245], [3.245, 6.312, 19.986], [5.85, 9.274, 14.677], [6.699, 1.164, 22.141], [8.428, 5.028, 17.558], [6.697, 2.604, 23.669], [0.169, 3.898, 18.554], [-0.298, 10.297, 23.607], [1.449, 7.527, 21.852], [3.081, 3.718, 19.266], [6.319, 9.586, 17.095], [1.448, 2.278, 21.848], [0.557, 3.244, 14.136], [8.446, 3.75, 23.245], [1.279, 10.696, 19.159], [1.928, 8.883, 18.858], [6.523, 1.231, 20.107], [5.089, 10.415, 19.593], [3.436, 7.368, 16.16], [1.446, 3.75, 23.242], [6.705, 10.297, 23.618], [3.784, 6.234, 11.772], [4.487, 5.047, 13.722], [3.201, 7.858, 23.664], [4.983, 0.797, 17.625], [1.855, 1.356, 17.65], [4.078, 5.411, 15.902], [9.664, 10.514, 16.161], [4.919, 4.861, 19.478], [-0.302, 2.603, 23.665], [3.199, 6.414, 22.139], [8.45, 7.528, 21.853], [1.456, 5.038, 19.524], [3.176, 7.505, 18.208], [8.448, 2.281, 21.852], [7.921, 6.32, 16.081], [7.684, 0.701, 16.95], [3.204, 10.3, 23.616], [-0.297, 7.855, 23.668], [6.127, 2.825, 14.446], [8.659, 4.636, 19.517], [4.957, 10.248, 21.659], [4.949, 2.277, 21.855], [7.018, 9.691, 18.932], [8.452, 9.001, 23.242], [6.698, 6.413, 22.142], [8.458, 4.37, 15.05], [7.631, 8.821, 12.526], [3.198, 1.164, 22.138], [6.689, 5.046, 23.619], [1.455, 10.249, 21.655], [5.486, 3.376, 18.253], [4.946, 3.752, 23.244], [3.293, 0.921, 19.85], [10.209, 1.141, 20.099], [3.586, 2.273, 17.906], [8.44, 5.0, 21.661], [6.703, 7.854, 23.67], [1.446, 4.999, 21.658], [8.385, 0.768, 19.237], [-0.309, 5.046, 23.615], [3.194, 5.049, 23.616], [7.219, 7.897, 16.913], [0.027, 2.152, 14.679], [0.65, 9.306, 15.981], [4.75, 8.808, 18.339], [9.594, 1.161, 11.955], [8.224, 2.74, 18.767], [10.151, 5.951, 20.04], [1.65, 6.029, 17.787], [7.298, 7.046, 14.265], [6.802, 5.527, 19.848], [0.846, 1.09, 9.826], [1.505, 7.705, 14.896], [4.508, 5.854, 17.827], [7.142, 4.55, 13.252], [9.96, 6.514, 15.671], [4.599, 0.578, 13.237], [0.278, 4.552, 16.352], [7.087, 3.038, 16.667], [3.609, 5.205, 12.638], [4.06, 2.594, 13.619], [3.075, 9.188, 14.199], [3.648, 3.33, 16.087], [0.318, 9.344, 12.329], [0.248, 4.842, 12.142]]}, "run_times": ["melt and quench of 2 cells with the learned potential PET-MAD, 64 runs (167 atoms): 2,367 to 5,486 s each on 4 vCPUs (AMD EPYC, Intel Xeon).", "r²SCAN relaxation, 128 runs (167 atoms): 151 to 1,305 s each on 16 vCPUs (AMD EPYC, Intel Xeon).", "HSE06 single point, 4 runs (167 atoms): 779 to 1,494 s each on 16 vCPUs (AMD EPYC, Intel Xeon)."]}